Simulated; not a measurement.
{"formula": "Li8ZrO6", "space_group": "R-3", "property": "orbital make-up of the electronic states", "method": {"name": "r²SCAN, with Löwdin's projections of the states", "program": "our DFT code", "known_error": "In our tests on 61 crystals, our DFT code and VASP agreed within 0.05 eV on a centre and 1 point on a share nine times in ten, but another choice of orbitals often changes a share by 10 to 60% of itself, and typically moves a centre by 0.1 eV, or by 0.3 for an early metal's d and 0.7 for a metal's p."}, "notes": ["Our DFT code projects the states on free atoms' orbitals, made orthogonal by Löwdin's method, and our own script averages over energy, so counts and shares are approximate.", "A shell's centre is the mean energy of the middle 80% of its filled states, over all its element's atoms, and its marks are the means around their 10% and 90% points. Its count includes its share of the bonds, so a formally empty shell has one too.", "What a shell has below the lowest energy that is counted, as in the 2s bands of N, O and F, is left out, so its count can be short.", "Energies are from the valence-band top, and states are counted down to −12 eV. A shell may have gaps between its marks, so its centre is a mean and needn't be a level. Weight in a distant band can pull a mark far out, and the centre too.", "The shares of the highest filled and the lowest empty state are means over any states that are degenerate with them. Those within 0.3 eV can differ, since a flatter band nearby can outweigh that state.", "The rest of the states lies in shells that aren't named, such as most elements' outer s, or in no orbital, as between the atoms. Most metals' empty p shells aren't projected on, so their neighbours' counts and shares take in part of that weight.", "The remaining notes are on the crystal's structure and ground state.", "The gap in r²SCAN is typically 20 to 30% too narrow, by our tests."], "values": {"filled_shells": {"Zr 4d": {"electrons_per_atom": 1.9, "centre_eV": -2.48, "lower_mark_eV": -3.0, "upper_mark_eV": -1.6}, "O 2p": {"electrons_per_atom": 5.3, "centre_eV": -1.36, "lower_mark_eV": -2.7, "upper_mark_eV": -0.3}}, "shares_within_0.3_eV_of_the_valence_band_top_percent": {"O 2p": 97, "the rest": 2}, "shares_within_0.3_eV_of_the_conduction_band_bottom_percent": {"Zr 4d": 74, "O 2p": 14, "the rest": 11}, "shares_of_the_highest_filled_state_percent": {"O 2p": 98, "the rest": 2}, "shares_of_the_lowest_empty_state_percent": {"Zr 4d": 72, "O 2p": 12, "the rest": 16}}, "structure": {"cell": {"a": 5.456, "c": 15.422}, "sites": [["Li", "6c", 0, 0, 0.3447], ["Li", "18f", 0.018, 0.3735, 0.8781], ["Zr", "3a", 0, 0, 0], ["O", "18f", 0.0109, 0.3174, 0.0817]], "relaxed_in": "r²SCAN", "starting_structure": "a calculated one from the Materials Project"}, "ground_state": {"method": "r²SCAN", "program": "our DFT code", "energy_above_hull_meV_per_atom": 0, "magnetic_order": "none"}, "run_times": {"this_property": ["Our DFT code, r²SCAN single point with density of states (15 atoms, 6×6×6 k-mesh, 12×12×12 k-mesh for the density of states): 19 s on 16 vCPUs (Intel Xeon)."]}}